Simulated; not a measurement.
{"material": "P4₁32 Ta₃Al₂C(110) on Fm-3m NiSi₂(111)", "family": "joints between two conductors", "design": {"substrate": "NiSi2", "film": "Ta3Al2C", "fit": 1}, "method": "One abrupt interface between two stoichiometric slabs in vacuum, at 0 K, with the film strained to the substrate. Indices are on the axes of each space group's standard setting. Each crystal was relaxed beforehand in r²SCAN+rVV10 in VASP. The learned potential PET-MAD ranked its faces and endings, and with D3 chose the arrangement, and but for magnetic metals and some other magnets set the film's thinning and inner displacements and each slab's far face, which DFT holds as they are. r²SCAN+rVV10 in our DFT code (PAW, 480 eV, dipole correction) relaxed up to 6 Å on each side of the interface, and the same atoms of each slab alone, for up to three pairs of endings. The values are those of the pair with the highest work of separation less the cost of its two cuts, which is the potential's less what the bare slabs gain in DFT.", "check_against_measurements": {"summary": "The works were compared with published values for 30 pairs. The 6 pairs of solid elements, whose values rest on estimated surface energies, were 0.27 J/m² off (root mean square), but the 24 of a metal on a carbide, nitride or boride, mostly measured as liquid drops and then raised by 28% (the median by which the solid metals' calculated surface energies exceed their liquids' measured surface tensions), were 1.3 J/m² too high on average, and their differences hardly beat predicting none (1.15 against 1.26 J/m²). The work functions of 41 faces, nearly all of elements, were 0.31 eV off, and 0.11 eV too low on average. Works between other compounds, and the distance, are unchecked. About a fifth of the library was added after this comparison: most of its magnets, ordered alloys and semimetals, every crystal of over 24 atoms, and those with Pr, Nd or a noble gas.", "properties": {"work of separation": {"bar": "missed, with an error in a change of 1.18 J/m², against a bar of 0.45 and 1.44 for predicting no change", "least_change_taken_as_resolved": "1.45 J/m²"}, "contact potential": {"bar": "missed, with an error in a change of 0.41 eV, against a bar of 0.30 and 0.82 for predicting no change", "least_change_taken_as_resolved": "0.45 eV"}}}, "warnings": ["Nothing tests how far the two crystals would react in time, or whether this interface could be grown. Other faces, endings or oxygen contents can give very different values."], "caution": "Some of these results are doubtful; see the notes after them.", "substrate": {"formula": "NiSi2", "space_group": "Fm-3m", "lattice_lengths_A": [5.375, 5.375, 5.375], "face": "(111)", "cells_in_the_ending": 1, "outer_planes_before_relaxing": "Si, Ni at 0.8 Å, Si at 1.6 Å", "on_the_relaxed_bare_face": "each element's outermost atom lies at a depth of 0.0 Å for Si and 0.7 Å for Ni", "bare_work_function_eV": 4.66}, "film": {"formula": "Ta3Al2C", "space_group": "P4_132", "lattice_lengths_A": [7.043, 7.043, 7.043], "face": "(110)", "cells_in_the_ending": 1, "outer_planes_before_relaxing": "Ta₂Al₂, Ta₂Al₂ at 1.0 Å, Al₂C at 1.8 Å, Ta₂ at 2.2 Å", "on_the_relaxed_bare_face": "each element's outermost atom lies at a depth of 0.0 Å for Al, 0.2 Å for Ta and 1.8 Å for C", "note": "The lattice lengths are the unstrained crystal's, and the bare levels the strained film's.", "bare_work_function_eV": 4.11}, "fit": "2 cells of Ta₃Al₂C(110) on 11 of NiSi₂(111), with [1-10] along [2-31], in 137.6 Å² and 276 atoms; the film is strained by +2.3% and −4.1% in the plane and +1.0% along its normal", "values": {"work_of_separation_J_per_m2": 3.28, "shortest_distance_across_A": 2.41, "contact_potential_eV": -0.55}, "standard_errors": {}, "definitions": {"work_of_separation_J_per_m2": "The energy to part the interface into two relaxed slabs, with the film still strained.", "shortest_distance_across_A": "The shortest distance between an atom of the substrate and one of the film.", "contact_potential_eV": "The film's work function less the substrate's, on the bare faces that join."}, "search": ["the learned potential PET-MAD, with D3's dispersion, relaxed 30 placings of 3 pairs of endings, and has a work of separation of 3.69 J/m² for this one", "NiSi₂ ends, before relaxing and in one cell of its face, in Si, Ni at 0.8 Å, Si at 1.6 Å", "Ta₃Al₂C ends, before relaxing and in one cell of its face, in Ta₂Al₂, Ta₂Al₂ at 1.0 Å, Al₂C at 1.8 Å, Ta₂ at 2.2 Å", "Ta₃Al₂C is chiral, and the search may have laid it in either hand"], "other_endings": ["in the same DFT with Ta₃Al₂C ending in Ta₂Al₂, Al₂C at 0.8 Å, Ta₂ at 1.2 Å, Ta at 1.6 Å, which ranks 0.57 J/m² behind: contact potential −0.41 eV and work of separation 2.54 J/m², with a bare work function of 4.25 eV for Ta₃Al₂C and C–Si nearest across (its joined cell's furthest atom, of Si, moved 1.81 Å; less sure, for a rearranged joined cell and the start of a reaction or of mixing)", "in the same DFT with Ta₃Al₂C ending in Al₂C, Ta₂ at 0.4 Å, Ta at 0.8 Å, Ta₂C₂ at 1.2 Å, which ranks 0.58 J/m² behind: contact potential −0.42 eV and work of separation 2.66 J/m², with a bare work function of 4.24 eV for Ta₃Al₂C and C–Si nearest across (its joined cell's furthest atom, of Al, moved 1.28 Å; less sure, for a rearranged joined cell)"], "bonding": "shortest distance across 2.41 Å (Al–Ni, the film's atom first); contacts within 1.17 times their covalent radii and 0.7 Å of both atoms' shortest: Al–Ni 2.9 per nm² at 2.41–2.63 Å, Al–Si 10.2 per nm² at 2.44–2.67 Å, Ta–Si 20.4 per nm² at 2.52–3.24 Å, Ta–Ni 7.3 per nm² at 2.60–3.36 Å", "structure": {"cell_A": [[-1.9, 9.874, 0.0], [-13.301, -3.291, 0.0], [0.0, 0.0, 40.32]], "symbols": "Si Ni Si Si Ni Si Si Ni Si Si Ni Si Si Ni Si Si Ni Si Si Ni Si Si Ni Si Si Ni Si Si Ni Si Si Ni Si Si Ni Si Si Ni Si Si Ni Si Si Ni Si Si Ni Si Si Ni Si Si Ni Si Si Ni Si Si Ni Si Si Ni Si Si Ni Si Si Ni Si Si Ni Si Si Ni Si Si Ni Si Si Ni Si Si Ni Si Si Ni Si Si Ni Si Si Ni Si Si Ni Si Si Ni Si Si Ni Si Si Ni Si Si Ni Si Si Ni Si Si Ni Si Si Ni Si Si Ni Si Si Ni Si Si Ni Si Si Ni Si Si Ni Si Al Al C Ta Ta Ta Ta Ta C C Ta Ta Ta Al Al C Al Al Ta Ta Ta Ta Al Al Al Al C Ta Ta Ta Ta Ta C C Ta Ta Ta Al Al C Al Al Ta Ta Ta Ta Al Al Al Al C Ta Ta Ta Ta Ta C C Ta Ta Ta Al Al C Al Al Ta Ta Ta Ta Al Al Al Al C Ta Ta Ta Ta Ta C C Ta Ta Ta Al Al C Al Al Ta Ta Ta Ta Al Al Al Al C Ta Ta Ta Ta Ta C C Ta Ta Ta Al Al C Al Al Ta Ta Ta Ta Al Al Al Al C Ta Ta Ta Ta Ta C C Ta Ta Ta Al Al C Al Al Ta Ta Ta Ta Al Al", "substrate_atoms": 132, "positions_from_the_learned_potential_A": [[-11.4, 2.2, 7.01], [-11.4, 0.0, 7.77], [-9.5, 1.1, 8.49], [-11.4, 0.0, 10.05], [-9.5, 1.1, 10.85], [-11.4, 2.2, 11.6], [-9.51, 1.07, 13.15], [-11.42, 2.16, 13.88], [-11.39, -0.01, 14.79], [-11.41, 2.15, 16.18], [-11.46, 0.07, 17.11], [-9.67, 1.15, 18.15], [-13.3, 5.49, 7.01], [-13.3, 3.3, 7.77], [-11.4, 4.39, 8.49], [-13.3, 3.29, 10.05], [-11.4, 4.39, 10.85], [-13.3, 5.49, 11.6], [-11.42, 4.37, 13.15], [-13.28, 5.46, 13.95], [-13.3, 3.26, 14.74], [-13.25, 5.38, 16.31], [-13.24, 3.16, 17.01], [-11.22, 4.26, 17.93], [-7.6, 2.2, 7.01], [-7.6, 0.0, 7.77], [-5.7, 1.1, 8.49], [-7.6, 0.0, 10.05], [-5.7, 1.1, 10.85], [-7.6, 2.2, 11.6], [-5.69, 1.1, 13.14], [-7.6, 2.17, 13.88], [-7.62, -0.03, 14.77], [-7.6, 2.14, 16.17], [-7.68, 0.04, 17.11], [-5.66, 1.18, 17.59], [-9.5, 5.49, 7.01], [-9.5, 3.3, 7.77], [-7.6, 4.39, 8.49], [-9.5, 3.29, 10.05], [-7.6, 4.39, 10.85], [-9.5, 5.49, 11.6], [-7.61, 4.4, 13.15], [-9.53, 5.49, 13.88], [-9.53, 3.27, 14.6], [-9.56, 5.47, 16.16], [-9.54, 3.21, 16.83], [-7.62, 4.33, 17.36], [-9.5, -1.09, 7.01], [-11.4, 6.59, 7.77], [-9.5, 7.68, 8.49], [-11.4, 6.58, 10.05], [-9.5, 7.68, 10.85], [-9.5, -1.1, 11.6], [-9.51, 7.69, 13.16], [-9.52, -1.11, 13.96], [-11.42, 6.59, 14.8], [-9.48, -1.1, 16.35], [-11.38, 6.54, 17.14], [-9.47, 6.39, 18.58], [-3.8, 2.2, 7.01], [-3.8, 0.0, 7.77], [-1.9, 1.1, 8.49], [-3.8, 0.0, 10.05], [-1.9, 1.1, 10.85], [-3.8, 2.2, 11.6], [-1.88, 1.09, 13.16], [-3.77, 2.19, 13.9], [-3.8, 0.0, 14.71], [-3.76, 2.24, 16.21], [-3.75, 0.08, 17.01], [-1.84, 1.1, 17.67], [-5.7, 5.49, 7.01], [-5.7, 3.3, 7.77], [-3.8, 4.39, 8.49], [-5.7, 3.29, 10.05], [-3.8, 4.39, 10.85], [-5.7, 5.49, 11.6], [-3.8, 4.4, 13.16], [-5.7, 5.51, 13.91], [-5.7, 3.3, 14.54], [-5.74, 5.6, 16.27], [-5.69, 3.31, 16.73], [-3.97, 4.36, 17.78], [-5.7, -1.09, 7.01], [-7.6, 6.59, 7.77], [-5.7, 7.68, 8.49], [-7.6, 6.58, 10.05], [-5.7, 7.68, 10.85], [-5.7, -1.1, 11.6], [-5.7, 7.7, 13.16], [-5.71, -1.05, 13.92], [-7.62, 6.62, 14.66], [-5.73, -1.05, 16.3], [-7.73, 6.62, 16.88], [-5.59, 8.11, 18.35], [-13.3, -1.09, 7.01], [-0.0, 0.0, 7.77], [-11.4, -2.19, 8.49], [-0.0, 0.0, 10.05], [-11.4, -2.19, 10.85], [-13.3, -1.1, 11.6], [-11.4, -2.21, 13.17], [-13.29, -1.11, 13.94], [-15.16, 6.57, 14.74], [-13.28, -1.09, 16.3], [-15.07, 6.54, 17.0], [-11.17, -2.07, 18.0], [-1.9, 5.49, 7.01], [-1.9, 3.3, 7.77], [-13.3, 1.1, 8.49], [-1.9, 3.29, 10.05], [-13.3, 1.1, 10.85], [-1.9, 5.49, 11.6], [-13.32, 1.08, 13.16], [-1.92, 5.5, 13.94], [-1.87, 3.31, 14.73], [-1.93, 5.55, 16.28], [-1.92, 3.35, 17.01], [-12.88, 1.46, 18.45], [-3.8, 8.78, 7.01], [-3.8, 6.59, 7.77], [-1.9, 7.68, 8.49], [-3.8, 6.58, 10.05], [-1.9, 7.68, 10.85], [-3.8, 8.78, 11.6], [-1.89, 7.68, 13.17], [-3.79, 8.78, 13.93], [-3.81, 6.6, 14.78], [-3.78, 8.79, 16.25], [-3.89, 6.65, 17.09], [-2.79, 8.18, 18.51], [-13.85, 6.44, 33.31], [-1.91, 3.23, 33.3], [-4.56, 5.66, 33.31], [-4.46, 7.82, 32.83], [-4.65, 3.49, 32.83], [-3.61, 0.72, 32.57], [-12.93, 4.06, 32.11], [-2.85, 5.6, 32.11], [-1.66, -0.16, 32.29], [-12.22, -0.05, 32.3], [-13.58, -1.75, 31.72], [-13.6, 1.25, 31.26], [-2.16, 8.42, 31.27], [-2.66, 2.94, 30.9], [-13.11, 6.72, 30.9], [-14.54, 3.19, 30.93], [-4.69, 4.34, 30.16], [-4.43, 6.97, 30.16], [-11.55, -0.35, 30.06], [-2.31, 0.14, 30.06], [-2.19, 5.37, 29.23], [-13.57, 4.3, 29.23], [-0.86, 2.69, 29.09], [-13.01, -2.89, 29.09], [-12.86, 1.58, 28.38], [-2.9, 8.09, 28.38], [-3.61, 0.72, 28.41], [-3.46, 2.92, 28.01], [-5.65, 8.39, 28.0], [-4.56, 5.66, 27.62], [-12.01, -0.89, 27.13], [-1.85, 0.69, 27.13], [-2.64, 4.82, 27.14], [-13.13, 4.85, 27.15], [-14.53, 3.19, 26.7], [-14.56, 6.18, 26.26], [-1.2, 3.49, 26.26], [-3.62, 7.89, 25.9], [-12.15, 1.78, 25.9], [-13.59, -1.75, 25.85], [-3.74, -0.58, 25.18], [-3.47, 2.03, 25.18], [-12.5, 4.59, 25.04], [-3.26, 5.08, 25.03], [-1.25, 0.4, 24.24], [-12.62, -0.61, 24.23], [-1.82, 7.63, 24.05], [-13.94, 2.06, 24.06], [-13.82, 6.53, 23.38], [-1.94, 3.17, 23.42], [-4.52, 5.66, 23.38], [-4.41, 7.86, 22.98], [-4.68, 3.46, 23.0], [-3.59, 0.71, 22.65], [-12.97, 4.06, 22.1], [-2.76, 5.68, 22.07], [-1.69, -0.12, 22.13], [-12.19, -0.08, 22.11], [-0.32, 1.58, 21.74], [-13.64, 1.25, 21.24], [-2.14, 8.45, 21.21], [-2.73, 2.92, 21.04], [-13.09, 6.8, 20.95], [-14.39, 3.25, 20.68], [-4.7, 4.29, 20.18], [-4.37, 6.9, 20.21], [-11.53, -0.25, 19.98], [-2.4, 0.06, 20.06], [-2.06, 5.64, 18.98], [-13.54, 4.68, 19.1], [-1.04, 2.87, 19.21], [-13.11, -2.75, 19.31], [-7.2, 8.08, 33.31], [-8.56, 1.59, 33.3], [-11.21, 4.01, 33.31], [-11.12, 6.18, 32.83], [-11.3, 1.84, 32.83], [-10.26, -0.93, 32.57], [-6.28, 5.71, 32.11], [-9.5, 3.96, 32.11], [-8.31, -1.81, 32.29], [-5.57, 1.6, 32.3], [-6.93, -0.1, 31.72], [-6.95, 2.9, 31.26], [-8.81, 6.78, 31.27], [-9.31, 1.3, 30.9], [-6.46, 8.37, 30.9], [-7.88, 4.83, 30.93], [-11.34, 2.7, 30.16], [-11.08, 5.32, 30.16], [-4.9, 1.3, 30.06], [-8.96, -1.51, 30.06], [-8.84, 3.72, 29.23], [-6.92, 5.94, 29.23], [-7.51, 1.04, 29.09], [-6.36, -1.25, 29.09], [-6.21, 3.22, 28.38], [-9.55, 6.45, 28.38], [-10.26, -0.93, 28.41], [-10.11, 1.27, 28.01], [-12.3, 6.75, 28.0], [-11.21, 4.01, 27.62], [-5.36, 0.75, 27.13], [-8.5, -0.96, 27.13], [-9.29, 3.17, 27.14], [-6.48, 6.5, 27.15], [-7.88, 4.84, 26.7], [-7.91, 7.83, 26.26], [-7.85, 1.84, 26.26], [-10.27, 6.25, 25.9], [-5.49, 3.42, 25.9], [-6.93, -0.1, 25.85], [-10.39, -2.23, 25.18], [-10.12, 0.38, 25.18], [-5.85, 6.23, 25.04], [-9.91, 3.44, 25.03], [-7.9, -1.24, 24.2], [-5.97, 1.03, 24.23], [-8.47, 5.99, 24.06], [-7.29, 3.69, 24.08], [-7.16, 8.15, 23.39], [-8.6, 1.5, 23.39], [-11.24, 4.02, 23.4], [-11.07, 6.23, 23.0], [-11.36, 1.81, 22.99], [-10.27, -0.92, 22.57], [-6.28, 5.68, 22.11], [-9.48, 3.99, 22.16], [-8.36, -1.77, 22.05], [-5.49, 1.51, 22.16], [-6.94, -0.13, 21.67], [-6.97, 2.85, 21.37], [-8.81, 6.75, 21.21], [-9.36, 1.29, 20.94], [-6.45, 8.35, 20.91], [-7.8, 4.79, 20.87], [-11.4, 2.72, 20.23], [-11.12, 5.34, 20.3], [-4.86, 1.37, 20.11], [-8.99, -1.57, 19.93], [-8.99, 3.77, 19.41], [-6.86, 5.92, 19.24], [-7.45, 1.21, 19.27], [-6.34, -1.28, 19.0]], "relaxed_positions_A": [[-11.4, 2.2, 7.01], [-11.4, 0.0, 7.77], [-9.5, 1.1, 8.49], [-11.4, 0.0, 10.05], [-9.5, 1.1, 10.85], [-11.4, 2.2, 11.6], [-9.5, 1.06, 13.16], [-11.42, 2.14, 13.89], [-11.4, -0.03, 14.84], [-11.41, 2.11, 16.22], [-11.44, -0.01, 17.15], [-9.64, 1.12, 18.18], [-13.3, 5.49, 7.01], [-13.3, 3.3, 7.77], [-11.4, 4.39, 8.49], [-13.3, 3.29, 10.05], [-11.4, 4.39, 10.85], [-13.3, 5.49, 11.6], [-11.41, 4.36, 13.15], [-13.27, 5.45, 13.95], [-13.28, 3.25, 14.79], [-13.3, 5.39, 16.31], [-13.21, 3.17, 17.06], [-11.19, 4.23, 18.01], [-7.6, 2.2, 7.01], [-7.6, 0.0, 7.77], [-5.7, 1.1, 8.49], [-7.6, 0.0, 10.05], [-5.7, 1.1, 10.85], [-7.6, 2.2, 11.6], [-5.68, 1.11, 13.14], [-7.6, 2.16, 13.9], [-7.64, -0.05, 14.82], [-7.6, 2.11, 16.22], [-7.67, 0.0, 17.18], [-5.67, 1.15, 17.62], [-9.5, 5.49, 7.01], [-9.5, 3.3, 7.77], [-7.6, 4.39, 8.49], [-9.5, 3.29, 10.05], [-7.6, 4.39, 10.85], [-9.5, 5.49, 11.6], [-7.61, 4.39, 13.17], [-9.54, 5.48, 13.89], [-9.53, 3.25, 14.64], [-9.55, 5.44, 16.19], [-9.52, 3.19, 16.87], [-7.6, 4.33, 17.43], [-9.5, -1.09, 7.01], [-11.4, 6.59, 7.77], [-9.5, 7.68, 8.49], [-11.4, 6.58, 10.05], [-9.5, 7.68, 10.85], [-9.5, -1.1, 11.6], [-9.52, 7.69, 13.17], [-9.52, -1.12, 13.98], [-11.42, 6.57, 14.86], [-9.5, -1.15, 16.39], [-11.37, 6.49, 17.21], [-9.45, 6.44, 18.64], [-3.8, 2.2, 7.01], [-3.8, 0.0, 7.77], [-1.9, 1.1, 8.49], [-3.8, 0.0, 10.05], [-1.9, 1.1, 10.85], [-3.8, 2.2, 11.6], [-1.88, 1.1, 13.16], [-3.76, 2.21, 13.91], [-3.8, 0.01, 14.73], [-3.74, 2.24, 16.23], [-3.79, 0.06, 17.03], [-1.89, 1.1, 17.68], [-5.7, 5.49, 7.01], [-5.7, 3.3, 7.77], [-3.8, 4.39, 8.49], [-5.7, 3.29, 10.05], [-3.8, 4.39, 10.85], [-5.7, 5.49, 11.6], [-3.79, 4.41, 13.17], [-5.71, 5.5, 13.93], [-5.7, 3.29, 14.61], [-5.71, 5.57, 16.31], [-5.67, 3.29, 16.81], [-3.89, 4.34, 17.78], [-5.7, -1.09, 7.01], [-7.6, 6.59, 7.77], [-5.7, 7.68, 8.49], [-7.6, 6.58, 10.05], [-5.7, 7.68, 10.85], [-5.7, -1.1, 11.6], [-5.71, 7.7, 13.17], [-5.71, -1.05, 13.92], [-7.63, 6.62, 14.69], [-5.75, -1.08, 16.29], [-7.71, 6.6, 16.91], [-5.49, 8.06, 18.29], [-13.3, -1.09, 7.01], [-0.0, 0.0, 7.77], [-11.4, -2.19, 8.49], [-0.0, 0.0, 10.05], [-11.4, -2.19, 10.85], [-13.3, -1.1, 11.6], [-11.39, -2.22, 13.18], [-13.28, -1.11, 13.93], [-15.17, 6.56, 14.74], [-13.28, -1.11, 16.3], [-15.19, 6.52, 16.98], [-11.02, -2.12, 18.27], [-1.9, 5.49, 7.01], [-1.9, 3.3, 7.77], [-13.3, 1.1, 8.49], [-1.9, 3.29, 10.05], [-13.3, 1.1, 10.85], [-1.9, 5.49, 11.6], [-13.31, 1.08, 13.16], [-1.9, 5.51, 13.93], [-1.86, 3.33, 14.75], [-1.88, 5.55, 16.28], [-1.9, 3.34, 17.02], [-12.91, 1.38, 18.41], [-3.8, 8.78, 7.01], [-3.8, 6.59, 7.77], [-1.9, 7.68, 8.49], [-3.8, 6.58, 10.05], [-1.9, 7.68, 10.85], [-3.8, 8.78, 11.6], [-1.89, 7.69, 13.17], [-3.81, 8.78, 13.92], [-3.8, 6.59, 14.79], [-3.82, 8.77, 16.25], [-3.85, 6.62, 17.07], [-2.77, 8.18, 18.52], [-13.84, 6.5, 33.37], [-1.9, 3.29, 33.37], [-4.54, 5.72, 33.38], [-4.45, 7.88, 32.9], [-4.64, 3.55, 32.9], [-3.59, 0.78, 32.64], [-12.91, 4.12, 32.17], [-2.83, 5.66, 32.17], [-1.64, -0.1, 32.35], [-12.2, 0.02, 32.36], [-13.57, -1.69, 31.79], [-13.59, 1.31, 31.32], [-2.15, 8.48, 31.33], [-2.64, 3.0, 30.96], [-13.09, 6.78, 30.96], [-14.52, 3.25, 30.99], [-4.67, 4.41, 30.23], [-4.41, 7.03, 30.23], [-11.54, -0.28, 30.13], [-2.3, 0.2, 30.12], [-2.18, 5.43, 29.29], [-13.56, 4.36, 29.3], [-0.84, 2.75, 29.15], [-12.99, -2.83, 29.15], [-12.85, 1.64, 28.44], [-2.89, 8.15, 28.44], [-3.59, 0.78, 28.48], [-3.45, 2.98, 28.07], [-5.64, 8.45, 28.07], [-4.54, 5.72, 27.68], [-12.0, -0.83, 27.2], [-1.84, 0.75, 27.2], [-2.63, 4.88, 27.21], [-13.11, 4.91, 27.21], [-14.52, 3.25, 26.77], [-14.55, 6.25, 26.32], [-1.19, 3.55, 26.33], [-3.6, 7.95, 25.96], [-12.13, 1.84, 25.96], [-13.57, -1.69, 25.92], [-3.72, -0.52, 25.24], [-3.46, 2.09, 25.24], [-12.49, 4.65, 25.1], [-3.24, 5.15, 25.1], [-1.23, 0.46, 24.3], [-12.61, -0.56, 24.28], [-1.8, 7.7, 24.1], [-13.93, 2.12, 24.11], [-13.8, 6.59, 23.43], [-1.92, 3.23, 23.48], [-4.51, 5.71, 23.45], [-4.39, 7.93, 23.02], [-4.66, 3.51, 23.04], [-3.57, 0.76, 22.7], [-12.96, 4.11, 22.12], [-2.77, 5.74, 22.13], [-1.65, -0.08, 22.18], [-12.17, -0.01, 22.14], [-0.31, 1.63, 21.77], [-13.63, 1.31, 21.28], [-2.13, 8.49, 21.2], [-2.71, 2.98, 21.1], [-13.1, 6.88, 20.97], [-14.34, 3.3, 20.69], [-4.63, 4.37, 20.23], [-4.36, 6.99, 20.28], [-11.5, -0.17, 20.01], [-2.41, 0.12, 20.09], [-2.0, 5.68, 18.99], [-13.49, 4.95, 18.98], [-1.1, 2.89, 19.25], [-13.14, -2.71, 19.31], [-7.19, 8.14, 33.37], [-8.55, 1.65, 33.37], [-11.19, 4.07, 33.38], [-11.1, 6.24, 32.9], [-11.29, 1.9, 32.9], [-10.24, -0.87, 32.64], [-6.26, 5.77, 32.17], [-9.48, 4.02, 32.17], [-8.29, -1.74, 32.35], [-5.55, 1.66, 32.36], [-6.92, -0.04, 31.79], [-6.94, 2.96, 31.32], [-8.8, 6.84, 31.33], [-9.29, 1.36, 30.96], [-6.44, 8.43, 30.96], [-7.87, 4.89, 30.99], [-11.32, 2.76, 30.23], [-11.06, 5.38, 30.23], [-4.89, 1.36, 30.13], [-8.95, -1.45, 30.12], [-8.83, 3.78, 29.29], [-6.9, 6.0, 29.3], [-7.49, 1.1, 29.15], [-6.34, -1.19, 29.15], [-6.2, 3.28, 28.44], [-9.54, 6.51, 28.44], [-10.24, -0.87, 28.48], [-10.1, 1.33, 28.07], [-12.29, 6.81, 28.07], [-11.19, 4.07, 27.68], [-5.35, 0.81, 27.2], [-8.49, -0.9, 27.2], [-9.28, 3.24, 27.21], [-6.46, 6.56, 27.21], [-7.87, 4.9, 26.77], [-7.9, 7.89, 26.32], [-7.84, 1.91, 26.33], [-10.26, 6.31, 25.96], [-5.48, 3.49, 25.96], [-6.92, -0.04, 25.92], [-10.37, -2.17, 25.24], [-10.11, 0.44, 25.24], [-5.84, 6.3, 25.1], [-9.9, 3.5, 25.1], [-7.88, -1.18, 24.26], [-5.96, 1.1, 24.29], [-8.45, 6.05, 24.11], [-7.27, 3.75, 24.13], [-7.14, 8.21, 23.43], [-8.59, 1.56, 23.45], [-11.23, 4.07, 23.46], [-11.07, 6.3, 23.06], [-11.35, 1.86, 23.01], [-10.26, -0.85, 22.63], [-6.24, 5.74, 22.16], [-9.49, 4.03, 22.21], [-8.34, -1.7, 22.12], [-5.48, 1.59, 22.19], [-6.91, -0.06, 21.73], [-6.95, 2.93, 21.39], [-8.79, 6.8, 21.27], [-9.34, 1.36, 20.99], [-6.45, 8.43, 20.95], [-7.8, 4.85, 20.91], [-11.43, 2.78, 20.23], [-11.1, 5.4, 20.34], [-4.84, 1.47, 20.13], [-8.93, -1.46, 20.03], [-8.97, 3.78, 19.47], [-6.87, 6.01, 19.3], [-7.44, 1.18, 19.33], [-6.3, -1.27, 19.03]], "largest_force_eV_per_A": 0.041}, "notes_on_the_results": {"warnings": ["The joined cell has rearranged, moving an atom of Si in NiSi₂ by 1.5 Å, and another search could end elsewhere."]}, "run_times": ["structure search with the learned potential PET-MAD and D3 (276 atoms): 1,013 s on 16 vCPUs (AMD EPYC).", "r²SCAN+rVV10 relaxation of a slab in our DFT code, 7 runs (132 to 276 atoms): 256 to 3,746 s each on 16 vCPUs (Intel Xeon).", "r²SCAN+rVV10 single point of a slab in our DFT code, 3 runs (276 atoms): 217 to 462 s each on 60 vCPUs (AMD EPYC, Intel Xeon).", "r²SCAN+rVV10 single point of a slab in our DFT code, 4 runs (132 to 144 atoms): 78 to 213 s each on 16 vCPUs (AMD EPYC, Intel Xeon)."]}